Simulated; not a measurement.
{"formula": "FeBO3", "space_group": "R-3c", "property": "core-level binding energy in X-ray photoemission", "of": {"line": "B 1s"}, "method": {"name": "r²SCAN+U (U = 2.5 eV on Fe) without the valence electrons' spin–orbit coupling, with a core electron taken out of one atom in a supercell of 80 atoms, and the valence electrons relaxed (ΔSCF)", "program": "dft", "known_error": "We have set no line with a U against a measurement. Without one, r²SCAN's own energies in crystals with a gap were usually too high, by up to 1.3 eV for a 1s line and 3.8 for others."}, "notes": ["The spins were started in the crystal's antiferromagnetic order.", "Counted from the valence band's top, an energy tells as much of that top as of the atom's charge, and a spectrum that is counted from the Fermi level would lie higher.", "The energies are the calculation's own, with no measured line to set their scale. In the supercell, the DFT code's search for a lower state of the electrons was off. Satellites, vibrations and surfaces are left out.", "The remaining notes are on the crystal's structure and ground state.", "In our tests on oxides, the gap in r²SCAN with a U missed measured ones by 0.5 eV on average, and was about as often too wide as too narrow.", "r²SCAN+U can choose the wrong magnetic order, or give one to a crystal that really has none."], "structure": {"cell": {"a": 4.633, "c": 14.535}, "sites": [["Fe", "6b", 0, 0, 0], ["B", "6a", 0, 0, 0.25], ["O", "18e", 0.2972, 0, 0.25]], "relaxed_in": "r²SCAN+U (U = 2.5 eV on Fe)", "starting_structure": "a measured one from the Crystallography Open Database"}, "values": {"binding_energy_from_the_valence_band_top_eV": 189.18, "counted_from": "the valence band's top"}, "ground_state": {"method": "r²SCAN+U", "program": "dft", "energy_above_hull_meV_per_atom": 0, "magnetic_order": "antiferromagnetic"}, "notes_on_the_results": {"notes": ["The same calculation in plain r²SCAN gives 189.37 eV.", "The hole leaves the supercell charged. The DFT code adds 0.39 eV for its periodic images, with the electrons' permittivity of 5.6 to 6.0 that it gives in PBEsol+U."]}, "run_times": {"this_property": ["r²SCAN+U single point (10 atoms, 72 k-points, spin-polarised): 7 s on 4 vCPUs (AMD EPYC).", "PBEsol+U DFPT permittivity and Born charges with their ground state (10 atoms, 200 k-points, further k-points of its own for the field's response, spin-polarised): 19 s on 16 vCPUs (AMD EPYC).", "pydefect, image-charge correction: 2 s on 4 vCPUs (Intel Xeon).", "r²SCAN+U ΔSCF core-level binding energy from a ground state and a core-hole run (80 atoms, 9 k-points, spin-polarised): 1.7 min on 16 vCPUs (AMD EPYC).", "r²SCAN single point (10 atoms, 72 k-points, spin-polarised): 6 s on 4 vCPUs (AMD EPYC).", "r²SCAN ΔSCF core-level binding energy from a ground state and a core-hole run (80 atoms, 9 k-points, spin-polarised): 94 s on 16 vCPUs (AMD EPYC).", "Together these used 59 vCPU-minutes."]}}